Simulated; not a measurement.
{"formula": "PbY2O2", "space_group": "I4/mmm", "property": "electric field gradients and quadrupole couplings", "method": {"name": "r²SCAN", "program": "dft", "known_error": "In our tests on 74 crystals, 83 quadrupole couplings of various elements lay typically 10% from the measured ones, and within 25% four times in five, though small ones can be far off."}, "notes": ["The gradients are for atoms at rest. Vzz is the tensor's principal value of largest size. A coupling is the size of eQVzz/h, for the isotope's tabulated quadrupole moment Q (Stone, IAEA, INDC(NDS)-0833, 2021).", "Spin–orbit coupling is left out, which can move the gradients at and beside Pb. In our tests it moved some heavy elements' by next to nothing, and Bi's in Bi₂Se₃ by over half.", "We haven't compared a gradient at Pb with measurement, so the known error doesn't cover it."], "caution": "Some of these results are doubtful; see the notes after them.", "values": {"sites": {"Pb": {"Vzz_1e21_V_per_m2": -79.2, "asymmetry": 0.0}, "Y": {"Vzz_1e21_V_per_m2": 4.5, "asymmetry": 0.0}, "O": {"Vzz_1e21_V_per_m2": 1.22, "asymmetry": 0.0, "Vzz_axis": "along c", "isotope": "17O", "quadrupole_coupling_size_MHz": 0.758, "highest_NQR_line_MHz": 0.227}}}, "structure": {"cell": {"a": 3.822, "c": 14.132}, "sites": [["Pb", "2a", 0, 0, 0], ["Y", "4e", 0, 0, 0.329], ["O", "4d", 0, 0.5, 0.25]], "relaxed_in": "r²SCAN", "starting_structure": "a calculated one, made by putting other elements into a structure from the Materials Project or the Crystallography Open Database and relaxing it with the learned potential PET-OMat"}, "ground_state": {"method": "r²SCAN", "program": "dft", "energy_above_hull_meV_per_atom": 0, "magnetic_order": "none"}, "notes_on_the_results": {"notes": ["By Löwdin's projections, O's p orbital along the axis of Vzz holds 1.66 electrons, and the two across it 1.66 each on average. These counts move charge from anions to cations, so they compare only between sites with like neighbours, and to about 0.03 electron. In our tests an imbalance of under 0.2 electron followed the gradient poorly.", "At Pb and Y, a coarser mesh of k-points may change the gradient by up to a quarter, or by 0.04 × 10²¹ V/m² where it is small."]}, "run_times": {"this_property": ["r²SCAN single point with electric field gradients, 2 runs (5 atoms): 12 s (1,728 k-points) and 22 s (3,888 k-points) on 4 vCPUs (Intel Xeon).", "r²SCAN single point (5 atoms, 972 k-points): 17 s on 4 vCPUs (Intel Xeon).", "Together these used 3.4 vCPU-minutes."]}}